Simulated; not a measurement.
{"formula": "Fe2Ge", "space_group": "P-62m", "property": "optical response and colour of a metal", "method": {"name": "r²SCAN", "program": "dft", "known_error": "In our tests on 21 metals, its reflectance near 633 nm missed the measured one by 4 percentage points in the median, but by 19 to 28 in copper, TiN and AuAl₂, and in an earlier test by 38 in VN."}, "notes": ["The spectrum is that of independent particles, without local fields or spin–orbit coupling. The free electrons' damping isn't calculated, but taken as 0.1 eV. The transitions between bands are smeared by 0.1 eV, and their lifetimes, which would smooth peaks and dips, are left out.", "A reflectance is a flat surface's at normal incidence, and the colour is that of its mirror reflection in daylight. They and ε are means over polarisations. The film is free-standing and has that mean ε, and the sunlight is AM1.5G. The sphere is far smaller than the wavelength, and a value for a range is a mean over photon energy.", "These are the figures of the magnetic order that is given, and can change much with that order. The plasma energy and colour can be far off if the moments are false.", "The lowest plasmon is taken as the first energy at which ε₁ rises through zero with an ε₂ under 2, or under 5 if that zero is sharp. The strongest peak of energy loss can lie far higher. Over 8 eV ε₁ often grazes zero, so the plasmon can be many eV wide, and another zero could have counted. Its energy hasn't been tested against measurement.", "The remaining notes are on the crystal's structure and ground state.", "r²SCAN puts the magnetic metals Cr, Fe and Co too low in energy beside many of their compounds, so one that has been made can seem unstable, most of all where that element is among its competing phases.", "r²SCAN can give a metal moments that are too large, or that the real one lacks, and can choose the wrong order."], "caution": "The crystal's structure or ground state is in some doubt; see the notes after the results.", "structure": {"cell": {"a": 6.528, "c": 3.047}, "sites": [["Fe", "3f", 0.3892, 0, 0], ["Fe", "3g", 0.7268, 0, 0.5], ["Ge", "1a", 0, 0, 0], ["Ge", "2d", "1/3", "2/3", 0.5]], "relaxed_in": "r²SCAN", "starting_structure": "a calculated one from the Open Quantum Materials Database"}, "values": {"unscreened_plasma_energy_of_free_electrons_eV": 3.35, "least_unscreened_plasma_energy_over_polarisations_eV": 3.1, "polarisation_of_plasmon_and_onset": "along c", "lowest_plasmon_eV": 20.59, "interband_onset_eV": null, "reflectance_percent": {"450 nm": 53, "550 nm": 59, "633 nm": 62, "650 nm": 63}, "permittivity_at_633_nm": {"ε1": -6.7, "ε2": 24}, "interband_ε2": {"0.5 eV": 47, "0.75 eV": 49, "1 eV": 49, "1.25 eV": 42, "1.5 eV": 37, "2 eV": 23, "3 eV": 10, "5 eV": 10}, "plasmonic_quality_−ε1/ε2_at_633_nm": 0.28, "colour_CIELAB": {"L*": 82, "a*": 0, "b*": 7, "C*": 7}, "sunlight_absorbed_by_an_opaque_piece_percent": 39, "daylight_through_a_10_nm_film_percent": 23, "width_of_hyperbolic_range_eV": 0.0, "absorption_of_a_small_sphere_in_water_um2_per_um3": {"400 to 700 nm": 18, "700 to 1350 nm": 3.6}, "mean_interband_ε2_from_800_to_2500_nm": 45}, "ground_state": {"method": "r²SCAN", "program": "dft", "energy_above_hull_meV_per_atom": 107, "magnetic_order": "ferromagnetic"}, "notes_on_the_results": {"notes": ["The free electrons' plasma energy is 3.35 eV (3.1 across c and 3.8 along c). The plasmon is given for light polarised along c, where the crystal conducts best. That polarisation's ε₁ first rises through zero at 0.61 eV, but with an ε₂ of 41 that is too damped to count as a plasmon. The lowest zero that is sharp, or has little loss, is the plasmon at 20.59 eV.", "For light polarised along c, the ε₂ of the transitions between bands is already over 1 at 0.3 eV, the lowest energy that is looked at, so no onset is given. A clear window, in which it stays under 1 just above the plasmon, is looked for only where the plasmon lies under 5 eV.", "The absorption of a small sphere of it in water has no strong, clear peak between 0.5 and 5 eV, but rises to 40 μm² per μm³ by 5 eV. The sphere's plasmon needs ε₁ near −3.5 and a small ε₂.", "From 5.09 eV to 6.27 eV, ε₁ is negative for one polarisation and positive for another, and that is the widest of several such stretches. But to count as hyperbolic it has to be larger in size than ε₂ in both, and no such range is 0.05 eV wide. Within that stretch it comes nearest at 5.36 eV, where ε is −1.3 + 9.3i across c and 1.4 + 9.7i along c.", "The remaining notes are on the crystal's structure and ground state.", "Another structure of this formula, one built by analogy with a form of Ni₂Ge, in space group Pnma, lies 25 meV per atom below the crystal."]}, "run_times": {"this_property": ["r²SCAN single point with independent-particle optics (9 atoms, 1,024 k-points, 67 empty bands, spin-polarised): 61 min on 4 vCPUs (AMD EPYC)."]}}